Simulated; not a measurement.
{"formula": "La2Fe3Sn5", "space_group": "C2/m", "property": "relaxed structure and formation energy", "method": {"name": "r²SCAN", "program": "dft", "known_error": "On magnetic metals in our tests, it missed measured formation enthalpies by 0.08 eV per atom and volumes by 2% on average. Its competing phases and elements may have used any of our builds. Put on one zero, their energies agreed within 0.13 meV per atom in nine of ten, but about one magnetic run in fifty ended in another state."}, "notes": ["The values with spin–orbit coupling rest on a further run, with no atom moved and the spins started along c. All the others leave it out.", "The hull is built from a list of measured and predicted phases of these elements, in the same method. Most of those were relaxed by a learned potential and then loosely by DFT, which in a few left the potential's cell as it was.", "In our tests the cohesive energies of 22 transition metals missed by 0.4 eV per atom on average, and a compound carries its elements' errors in proportion.", "The states at the Fermi level are averaged over about 0.1 eV.", "A label such as La1 counts that element's sites, in the structure's order.", "The formation energy is relative to double hcp La, ferromagnetic bcc Fe and grey Sn.", "Our list of phases has no other structure of this formula, so none was compared.", "r²SCAN puts the magnetic metals Cr, Fe and Co too low in energy beside many of their compounds, so one that has been made can seem unstable, most of all where that element is among its competing phases. In our tests, the formation energies of CoSb, Co₂P, Zr₂Co, HfCo₂, FeGe, FeSi and Cr₃Si lay about 0.1 to 0.2 eV per atom above measured ones, but those of Pt's alloys with Cr or Fe (CrPt₃, FePt, FePt₃ and Fe₃Pt) lay about as far below. r²SCAN puts grey tin, the reference for Sn, about 0.1 eV per atom too far below white tin, the metal (against the real difference in Mehl et al., arXiv:2010.07168). So a metal's formation energy can be about 0.1 eV too high for each Sn atom, as our fit to measured intermetallics also finds, with a wide scatter. That changes its energy above the hull only where elemental Sn is a competing phase.", "r²SCAN can give a metal moments that are too large, or that the real one lacks, and can choose the wrong order."], "caution": "Some of these results are doubtful; see the notes after them.", "values": {"formation_energy_eV_per_atom": -0.263, "energy_above_hull_meV_per_atom": 185, "cohesive_energy_eV_per_atom": 4.08, "band_gap_eV": 0.0, "states_at_fermi_level_per_eV_per_atom": 0.43, "unenhanced_sommerfeld_coefficient_mJ_per_K2_per_mol_of_atoms": 1.01, "density_g_per_cm3": 7.58, "volume_Å3_per_atom": 22.77, "magnetic_order": "antiferromagnetic", "kind_of_order_is_decided_in_this_method": false, "net_moment_μB_per_formula_unit": 0.0, "formation_energy_with_spin_orbit_eV_per_atom": -0.264, "band_gap_with_spin_orbit_eV": 0.0, "states_at_fermi_level_with_spin_orbit_per_eV_per_atom": 0.43, "dimensions_of_bonding": 3, "is_polar": false, "nearest_neighbours_Å": {"Fe–Fe": 2.54, "Fe–Sn": 2.57, "La–Sn": 3.24}, "neighbours": {"La1": "10 Sn at 3.24 to 3.78 Å and 6 Fe (2 at 3.47, 2 at 3.54 and 2 at 3.55 Å)", "La2": "10 Sn at 3.24 to 3.53 Å and 4 Fe (1 at 3.42, 1 at 3.50 and 2 at 3.56 Å)", "Fe1": "1 Fe at 2.54 Å, 6 Sn (2 at 2.69, 2 at 2.85 and 2 at 2.96 Å) and 2 La at 3.54 Å", "Fe2": "5 Sn (1 at 2.57, 2 at 2.61 and 2 at 2.64 Å) and 4 La (1 at 3.42, 1 at 3.47 and 2 at 3.56 Å)", "Fe3": "5 Sn (1 at 2.61, 2 at 2.64 and 2 at 2.66 Å) and 4 La (1 at 3.47, 1 at 3.50 and 2 at 3.55 Å)", "Sn1": "4 Fe (2 at 2.64 and 2 at 2.66 Å), 2 Sn at 3.17 and 3.19 Å and 4 La (2 at 3.51 and 2 at 3.59 Å)", "Sn2": "3 Fe (1 at 2.57 and 2 at 2.69 Å), 2 Sn at 3.02 Å and 4 La (1 at 3.24, 2 at 3.37 and 1 at 3.53 Å)", "Sn3": "3 Fe (1 at 2.61 and 2 at 2.85 Å), 2 Sn at 3.03 Å and 4 La (1 at 3.24, 2 at 3.40 and 1 at 3.78 Å)", "Sn4": "3 Fe (1 at 2.61, 1 at 2.64 and 1 at 2.96 Å), 4 Sn at 3.02 to 3.19 Å and 4 La (1 at 3.36, 1 at 3.42 and 2 at 3.52 Å)"}, "lowest_mixture_of_other_formulas": [{"formula": "La2Sn5", "space_group": "Cmmm", "share_of_atoms": 0.7, "formation_energy_eV_per_atom": -0.641, "structure_is_from": "the Materials Project"}, {"formula": "Fe", "share_of_atoms": 0.3}], "energy_above_that_mixture_meV_per_atom": 185}, "structure": {"cell": {"a": 16.972, "b": 6.365, "c": 10.679, "beta": 127.87}, "sites": [["La", "4i", 0.1397, 0, 0.8808], ["La", "4i", 0.3556, 0, 0.589], ["Fe", "4g", 0, 0.1994, 0], ["Fe", "4i", 0.1433, 0, 0.5592], ["Fe", "4i", 0.3608, 0, 0.2664], ["Sn", "4h", 0, 0.2507, 0.5], ["Sn", "4i", 0.0959, 0, 0.2801], ["Sn", "4i", 0.4169, 0, 0.0868], ["Sn", "8j", 0.2196, 0.2497, 0.217]], "relaxed_in": "r²SCAN", "before_relaxation": {"source": "a guess, made by putting other elements into a known structure and scaling its cell", "space_group": "Ibam", "cell": {"a": 10.561, "b": 12.825, "c": 6.448}, "sites": [["La", "8j", 0.2382, 0.3602, 0], ["Fe", "4a", 0, 0, 0.25], ["Fe", "8j", 0.1087, 0.634, 0], ["Sn", "4b", 0.5, 0, 0.25], ["Sn", "8g", 0, 0.2382, 0.25], ["Sn", "8j", 0.1593, 0.0924, 0]]}}, "notes_on_the_results": {"notes": ["DFT reaches this structure both by itself and after a learned potential has taken the relaxation's first steps. No distortion of lower symmetry was looked for, except any that an order of spins or orbitals brings, so the crystal may be unstable against one.", "The crystal's relaxation began in space group Ibam with 20 atoms in the primitive cell, and didn't keep that symmetry.", "The magnetic order is undecided, since the lowest states are too close to rank with confidence."]}, "run_times": {"relaxation_and_ground_state": ["The learned potential PET-OMat, first guess at the structure, which DFT may not use (20 atoms): 6 s on 4 vCPUs (AMD EPYC).", "r²SCAN single point, 3 runs (20 atoms): from 33 s (80 k-points, light settings) to 70 s (24 k-points, spin-polarised) on 4 vCPUs (Intel Xeon), summing to 2.8 min.", "r²SCAN single point, 28 runs (spin-polarised): from 12 s (20 atoms, 96 k-points, light settings) to 9.7 min (40 atoms, 128 k-points) on 16 vCPUs, summing to 60 min.", "r²SCAN relaxation, 9 runs (spin-polarised): from 54 s (20 atoms, 45 k-points, 5 steps) to 13 min (40 atoms, 128 k-points, 5 steps) on 16 vCPUs, summing to 39 min.", "r²SCAN single point, 5 runs (spin-polarised, light settings): from 36 s to 4.1 min (both of those: 20 atoms, 80 k-points) on 16 vCPUs, summing to 12 min.", "r²SCAN single point with band energies (40 atoms, 128 k-points, bands at 89 k-points, spin-polarised): 9.1 min on 16 vCPUs (Intel Xeon).", "r²SCAN single point with density of states (40 atoms, 24 k-points, 192-point k-mesh for the density of states, spin-polarised): 54 s on 16 vCPUs (AMD EPYC).", "r²SCAN+SOC single point with density of states (40 atoms, 24 k-points, 192-point k-mesh for the density of states): 12 min on 16 vCPUs (Intel Xeon).", "Together these used 35 vCPU-hours."]}}